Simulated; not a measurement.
{"series": "Substitutes for Si, and its vacancy, at the basal 90° Shockley partial (Si core; single period) in 4H-SiC", "what_changes": "the defect", "about": "These values are gathered from the members' own records, and the series may have further members that aren't given here. A pair of members is compared in the methods that have both. The methods disagree on it if two put it in opposite orders, each by more than any stated margin, and it's otherwise too close to tell if one is within that margin. Signs are counted likewise. A percentage is null where the mean size is within the margin. Agreement between methods doesn't show that they're right.", "quantities": [{"quantity": "the binding energy at the best place found, with the Fermi level at mid-gap unless a note says otherwise, in eV (positive for attraction)", "methods_and_checks": ["Plane-wave PAW DFT, on periodic arrays of dislocations 1 to 4 nm apart. r²SCAN relaxed the structures, and the other methods are single points. This kind of calculation missed its small check against measurements. In Si, r²SCAN binds neutral O 44% and neutral B 90% more strongly than measured, and neutral Au 53% more weakly, though measurements average over sites. A weaker check of sites, mostly against images of nitride alloys, passed with 9 of 10: in eight cases in GaN, AlN and diamond (four from one experiment) r²SCAN puts the solute on the observed side of the core, as its size alone would, and in GaN it picks the dislocation that gathers more Al, but not the one that gathers more Mg. Binding energies in other hosts, and the charge levels, are unchecked."], "members": [{"member": "vacancy", "note": "Its charge is +1 at the core and +1 in the perfect crystal. Its record lists doubts.", "r²SCAN": 3.91, "HSE06": 3.81, "dielectric-dependent r²SCAN hybrid": 4.03}, {"member": "Be", "note": "Its charge is 0 at the core and −2 in the perfect crystal. Its record lists doubts.", "r²SCAN": 2.07, "HSE06": 2.34, "dielectric-dependent r²SCAN hybrid": 2.24}, {"member": "B", "note": "Its charge is +1 at the core and −1 in the perfect crystal.", "r²SCAN": 1.15, "HSE06": 1.35, "dielectric-dependent r²SCAN hybrid": 1.31}, {"member": "C", "r²SCAN": 1.2, "HSE06": 1.13, "dielectric-dependent r²SCAN hybrid": 1.23}, {"member": "N", "note": "Its charge is 0 at the core and +1 in the perfect crystal. The guest has left its site and is bonded to Si, as when it changes places with a neighbour, both at the core and in the perfect crystal. Its record lists doubts.", "r²SCAN": 2.29, "HSE06": 2.1, "dielectric-dependent r²SCAN hybrid": 2.38}, {"member": "Mg", "note": "Its charge is 0 at the core and −2 in the perfect crystal. Its record lists doubts.", "r²SCAN": 1.57, "HSE06": 1.81, "dielectric-dependent r²SCAN hybrid": 1.69}, {"member": "Al", "note": "Its charge is −1 at the core and −1 in the perfect crystal.", "r²SCAN": 0.45, "HSE06": 0.47, "dielectric-dependent r²SCAN hybrid": 0.47}, {"member": "P", "note": "Its charge is +1 at the core and +1 in the perfect crystal.", "r²SCAN": 0.61, "HSE06": 0.55, "dielectric-dependent r²SCAN hybrid": 0.61}, {"member": "Sc", "note": "Its charge is 0 at the core and −1 in the perfect crystal. Its record lists doubts.", "r²SCAN": 1.71, "HSE06": 1.74, "dielectric-dependent r²SCAN hybrid": 1.75}, {"member": "Ti", "r²SCAN": 0.72, "HSE06": 0.71, "dielectric-dependent r²SCAN hybrid": 0.74}, {"member": "V", "r²SCAN": 1.03, "HSE06": 0.97, "dielectric-dependent r²SCAN hybrid": 1.0}, {"member": "Cr", "r²SCAN": 0.99, "HSE06": 1.02, "dielectric-dependent r²SCAN hybrid": 1.04}, {"member": "Fe", "note": "Its charge is 0 at the core and −1 in the perfect crystal.", "r²SCAN": 1.58, "HSE06": 1.5, "dielectric-dependent r²SCAN hybrid": 1.44}, {"member": "Ni", "note": "Its charge is −1 at the core and −1 in the perfect crystal.", "r²SCAN": 2.16, "HSE06": 2.17, "dielectric-dependent r²SCAN hybrid": 2.09}, {"member": "Cu", "note": "Its charge is −1 at the core and −1 in the perfect crystal.", "r²SCAN": 2.79, "HSE06": 2.93, "dielectric-dependent r²SCAN hybrid": 2.86}, {"member": "Ga", "note": "Its charge is −1 at the core and −1 in the perfect crystal.", "r²SCAN": 0.43, "HSE06": 0.46, "dielectric-dependent r²SCAN hybrid": 0.45}, {"member": "Ge", "r²SCAN": 0.33, "HSE06": 0.3, "dielectric-dependent r²SCAN hybrid": 0.32}, {"member": "As", "note": "Its charge is +1 at the core and +1 in the perfect crystal.", "r²SCAN": 0.89, "HSE06": 0.82, "dielectric-dependent r²SCAN hybrid": 0.89}, {"member": "Nb", "note": "Its charge is +1 at the core and +1 in the perfect crystal.", "r²SCAN": 0.88, "HSE06": 0.83, "dielectric-dependent r²SCAN hybrid": 0.88}, {"member": "Mo", "r²SCAN": 1.13, "HSE06": 1.06, "dielectric-dependent r²SCAN hybrid": 1.05}, {"member": "In", "note": "Its charge is −1 at the core and −1 in the perfect crystal. Its record lists doubts.", "r²SCAN": 1.04, "HSE06": 1.03, "dielectric-dependent r²SCAN hybrid": 1.07}, {"member": "Sn", "r²SCAN": 0.81, "HSE06": 0.79, "dielectric-dependent r²SCAN hybrid": 0.83}, {"member": "Ta", "note": "Its charge is +1 at the core and +1 in the perfect crystal.", "r²SCAN": 0.83, "HSE06": 0.82, "dielectric-dependent r²SCAN hybrid": 0.85}, {"member": "W", "note": "Its charge is 0 at the core and +1 in the perfect crystal.", "r²SCAN": 1.2, "HSE06": 1.02, "dielectric-dependent r²SCAN hybrid": 1.13}], "agreement": {"margin": 0.03, "all methods": {"on_each_member's_sign": {"agree": 24, "disagree": 0}, "on_each_pair's_order": {"agree": 253, "disagree": 8, "too_close_to_tell": 15}}, "HSE06 against r²SCAN": {"on_each_member's_sign": {"agree": 24, "disagree": 0}, "on_each_pair's_order": {"agree": 254, "disagree": 8, "too_close_to_tell": 14}, "mean_difference": -0.00167, "mean_absolute_difference_as_percent_of_the_mean_size": 6.2, "mean_absolute_difference_in_changes_between_members_as_percent_of_their_mean_size": 14.1}, "dielectric-dependent r²SCAN hybrid against r²SCAN": {"on_each_member's_sign": {"agree": 24, "disagree": 0}, "on_each_pair's_order": {"agree": 261, "disagree": 4, "too_close_to_tell": 11}, "mean_difference": 0.0242, "mean_absolute_difference_as_percent_of_the_mean_size": 4.3, "mean_absolute_difference_in_changes_between_members_as_percent_of_their_mean_size": 9.5}}}]}